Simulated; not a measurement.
{"material": "amorphous Sn₅₄Ge₃₀Ga₁₆ oxide", "family": "amorphous oxide semiconductors", "design": {"base": "Sn", "second": "Ge", "second_percent": 30, "third": "Ga", "third_percent": 16, "fourth": null, "fourth_percent": 0}, "nominal_atomic_percent": {"Ga": 5.48, "Ge": 10.27, "O": 65.75, "Sn": 18.49}, "method": "One cell of this glass, which learned potentials quenched from the melt and DFT then relaxed. One cell's values scatter about the glass's. Springs kept the hot anions from pairing. So fast a quench leaves more disorder than a real glass has, and the composition may really crystallise or unmix. VASP then calculated the cells in r²SCAN+rVV10 at one k-point, without spin. A cell counts as relaxed if no force is over 0.15 eV/Å. A learned potential proposes how the ions follow a strain or a field, and directions in which it slides are pinned. That can leave one cell's modulus a fifth too high. The moduli are Voigt's averages, an upper bound. Neighbours are counted within 1.32 times the cation's usual distance to its three nearest anions, and their means are over the cations. The mean bond length averages each kind of bond's median. The formation energy is from the elements' crystals and molecules, whose runs had their own cutoff and k-meshes, with no correction. The electrons' responses are plain r²SCAN's. The spectrum is of independent electrons on a finer mesh, with the empty bands raised by HSE06's shift. Tauc's line is fitted where α is 30,000 to 200,000 per cm, and no gap is given where it ends well below the cells' lowest transitions. The index is at 633 nm, from ε∞ in a finite field, with that spectrum's dispersion.", "check_against_measurements": {"summary": "Against measurements on dense films and bulk glasses of oxides and oxynitrides, this method's mean error, and its root-mean-square error in a change, were: density 1% low and 5% (45 cases); Young's modulus 18% low and 21% (29 cases); index 1% high and 3% (34 cases); dielectric constant κ 3% low and 37% (76 cases); Tauc gap 13% low and 23% (31 cases, and 1 with no value). Over amorphous materials of all sorts, they were 1% high and 2% for 50 bond lengths, and 1% high and 13% for 53 coordination numbers. No formation energy or thermal conductivity was compared.", "properties": {"density": {"bar": "met", "least_change_taken_as_resolved": "12%"}, "Young's modulus": {"bar": "missed, with an error in a change of 21% (23% among films), against a bar of 11% and 64% for predicting no change", "least_change_taken_as_resolved": "26%"}, "refractive index": {"bar": "missed, with an error in a change of 4.1% among films, against a bar of 3.5% and 19% for predicting no change", "least_change_taken_as_resolved": "7%"}, "dielectric constant κ": {"bar": "missed, with an error in a change of 37% (45% among films), against a bar of 15% and 90% for predicting no change", "least_change_taken_as_resolved": "57%"}, "mean bond length": {"bar": "missed, with an error in a change of 2.7% among films, against a bar of 2% and 22% for predicting no change", "least_change_taken_as_resolved": "4%"}, "mean coordination number": {"bar": "missed, with an error in a change of 13% (15% among films), against a bar of 10% and 69% for predicting no change", "least_change_taken_as_resolved": "17%"}}}, "atoms_in_the_cell": {"Ga": 6, "Ge": 10, "O": 67, "Sn": 19}, "density_g_per_cm3": 5.945, "mean_coordination": 5.343, "mean_bond_length_angstrom": 1.978, "formation_energy_ev_per_atom": -1.754, "static_dielectric_constant": 13.939, "refractive_index": 2.014, "electronic_dielectric_constant": 3.873, "hse06_gap_between_levels_at_gamma_ev": 2.501, "failures": ["It gave no elastic constants. They came out unstable, which this method's noise can cause."], "structure_from_the_learned_potential": {"cubic_cell_side_angstrom": 10.756, "positions_angstrom": {"Ga": [[2.34, 5.11, 0.279], [0.622, 8.738, 10.639], [7.614, 4.893, 1.412], [6.869, 3.706, 5.407], [10.61, 5.725, 6.901], [4.677, 5.202, 2.6]], "Ge": [[4.245, 0.901, 8.008], [2.384, 6.556, 7.624], [6.453, 7.488, 7.134], [3.349, 7.849, 1.571], [8.886, 9.806, 3.673], [5.738, 2.455, 2.997], [10.441, 6.616, 1.911], [0.38, 0.375, 6.044], [2.461, 2.296, 9.85], [0.925, 10.643, 2.373]], "O": [[8.057, 8.319, 3.25], [8.809, 6.011, 2.329], [2.992, 8.851, 4.971], [10.119, 1.665, 5.226], [0.11, 9.389, 6.206], [4.792, 8.141, 2.733], [4.964, 2.419, 8.576], [2.587, 1.375, 8.352], [0.6, 10.474, 0.677], [7.207, 3.123, 1.976], [0.013, 1.137, 7.58], [9.204, 7.295, 9.056], [10.182, 8.091, 1.07], [4.588, 10.306, 9.102], [5.449, 9.837, 4.65], [4.081, 1.754, 3.75], [1.484, 6.633, 5.968], [3.162, 4.976, 7.062], [2.321, 3.639, 4.049], [3.135, 1.322, 0.358], [3.544, 6.03, 1.323], [8.941, 0.33, 2.569], [0.204, 4.021, 6.01], [3.783, 6.283, 9.057], [2.367, 8.159, 0.016], [0.675, 2.406, 9.917], [1.869, 0.803, 5.31], [5.324, 3.972, 6.481], [7.148, 6.321, 0.132], [7.678, 2.654, 6.759], [10.581, 6.801, 3.726], [2.543, 8.286, 7.936], [1.788, 3.562, 1.201], [4.757, 7.68, 6.692], [8.722, 10.198, 8.936], [2.671, 10.507, 2.67], [8.913, 4.423, 0.065], [6.677, 7.038, 5.233], [6.317, 6.014, 2.422], [5.913, 0.882, 2.192], [7.575, 8.828, 7.093], [10.127, 3.819, 2.723], [1.902, 7.823, 2.606], [4.481, 0.757, 6.278], [6.556, 0.484, 7.711], [0.036, 9.666, 3.638], [6.796, 1.043, 10.231], [3.892, 6.037, 4.18], [6.69, 1.961, 4.545], [4.506, 3.452, 1.86], [0.945, 1.636, 2.715], [9.329, 4.706, 7.871], [0.552, 5.604, 0.725], [3.099, 3.972, 9.719], [5.994, 8.142, 8.921], [5.462, 4.02, 4.016], [8.997, 2.23, 8.886], [8.315, 4.654, 4.897], [0.943, 5.961, 8.399], [6.695, 5.892, 7.794], [0.305, 9.564, 9.038], [4.734, 8.285, 0.419], [7.252, 9.501, 0.603], [9.442, 1.644, 0.534], [9.505, 7.068, 6.165], [6.577, 4.118, 9.446], [8.427, 10.355, 5.252]], "Sn": [[3.745, 4.338, 5.26], [6.785, 9.918, 9.378], [10.495, 3.411, 0.806], [2.919, 2.175, 2.142], [8.476, 6.543, 4.376], [10.224, 0.68, 9.602], [8.156, 5.62, 9.257], [9.533, 8.675, 7.705], [7.013, 2.3, 8.691], [3.553, 10.75, 4.572], [3.966, 8.341, 9.301], [4.822, 4.619, 8.409], [6.531, 7.819, 1.388], [0.394, 3.082, 4.191], [4.83, 7.813, 4.706], [9.658, 2.863, 7.081], [6.623, 0.326, 5.719], [7.64, 1.086, 1.289], [1.216, 8.014, 4.557]]}}, "structure_relaxed_by_dft": {"cubic_cell_side_angstrom": 10.77, "positions_angstrom": {"Ga": [[2.335, 5.118, 0.277], [0.614, 8.734, 10.629], [7.617, 4.896, 1.417], [6.877, 3.706, 5.415], [10.641, 5.74, 6.921], [4.674, 5.19, 2.601]], "Ge": [[4.25, 0.901, 8.02], [2.409, 6.577, 7.631], [6.465, 7.499, 7.135], [3.348, 7.856, 1.567], [8.909, 9.816, 3.683], [5.74, 2.441, 3.015], [10.442, 6.621, 1.916], [0.386, 0.381, 6.06], [2.464, 2.308, 9.856], [0.895, 10.664, 2.365]], "O": [[8.068, 8.328, 3.28], [8.805, 6.025, 2.34], [3.0, 8.856, 4.962], [10.143, 1.683, 5.24], [0.096, 9.407, 6.206], [4.793, 8.15, 2.73], [4.972, 2.426, 8.581], [2.589, 1.393, 8.348], [0.589, 10.483, 0.659], [7.216, 3.124, 1.997], [0.015, 1.149, 7.597], [9.205, 7.316, 9.054], [10.185, 8.099, 1.069], [4.583, 10.331, 9.141], [5.463, 9.833, 4.657], [4.085, 1.736, 3.746], [1.501, 6.647, 5.972], [3.156, 4.969, 7.073], [2.325, 3.638, 4.062], [3.14, 1.325, 0.351], [3.536, 6.032, 1.33], [8.984, 0.307, 2.548], [0.208, 4.036, 6.024], [3.821, 6.304, 9.048], [2.371, 8.17, 0.008], [0.673, 2.414, 9.921], [1.878, 0.798, 5.321], [5.335, 3.995, 6.498], [7.158, 6.339, 0.128], [7.694, 2.67, 6.782], [10.597, 6.798, 3.732], [2.562, 8.319, 7.945], [1.792, 3.557, 1.193], [4.76, 7.674, 6.69], [8.718, 10.211, 8.955], [2.651, 10.539, 2.671], [8.926, 4.431, 0.071], [6.681, 7.014, 5.236], [6.312, 6.014, 2.421], [5.949, 0.859, 2.215], [7.586, 8.851, 7.034], [10.151, 3.853, 2.722], [1.898, 7.832, 2.603], [4.485, 0.736, 6.288], [6.554, 0.487, 7.736], [0.039, 9.667, 3.643], [6.809, 1.068, 10.266], [3.89, 6.04, 4.188], [6.687, 1.946, 4.573], [4.509, 3.431, 1.862], [0.923, 1.649, 2.712], [9.359, 4.714, 7.903], [0.546, 5.611, 0.724], [3.111, 3.988, 9.727], [6.013, 8.187, 8.901], [5.466, 4.019, 4.026], [9.007, 2.227, 8.902], [8.341, 4.646, 4.908], [0.964, 5.994, 8.425], [6.711, 5.906, 7.811], [0.295, 9.574, 9.026], [4.75, 8.271, 0.411], [7.249, 9.514, 0.616], [9.461, 1.654, 0.54], [9.524, 7.076, 6.172], [6.577, 4.129, 9.47], [8.46, 10.414, 5.252]], "Sn": [[3.75, 4.346, 5.273], [6.781, 9.958, 9.422], [10.51, 3.416, 0.807], [2.912, 2.158, 2.144], [8.495, 6.54, 4.397], [10.235, 0.681, 9.615], [8.17, 5.631, 9.274], [9.528, 8.697, 7.701], [7.024, 2.311, 8.711], [3.558, 10.754, 4.576], [3.984, 8.358, 9.311], [4.829, 4.618, 8.424], [6.535, 7.824, 1.391], [0.388, 3.102, 4.198], [4.842, 7.813, 4.705], [9.673, 2.875, 7.097], [6.635, 0.298, 5.742], [7.665, 1.108, 1.307], [1.223, 8.019, 4.551]]}}, "run_times": ["melt and quench on the learned potential PET-MAD-S 1.6 (with VASP's single points, to correct its pressure), 6 runs (99 to 102 atoms): 3,199 to 4,504 s each on 16 vCPUs (AMD EPYC, Intel Xeon).", "r²SCAN+rVV10 relaxation in VASP, 6 runs (99 to 102 atoms): 562 to 4,327 s each on 16 vCPUs (AMD EPYC, Intel Xeon).", "r²SCAN response to a field in VASP, 4 runs (99 to 102 atoms): 1,614 to 3,247 s each on 16 vCPUs (AMD EPYC).", "r²SCAN+rVV10 force constants in VASP, 4 runs (99 to 102 atoms): 1,194 to 3,440 s each on 16 vCPUs (AMD EPYC).", "r²SCAN+rVV10 elastic constants in VASP, 5 runs (99 to 102 atoms): 2,312 to 3,900 s each on 16 vCPUs (AMD EPYC).", "HSE06 levels in VASP, 4 runs (99 to 102 atoms): 378 to 549 s each on 16 vCPUs (AMD EPYC).", "r²SCAN optical spectrum in VASP, 4 runs (99 to 102 atoms): 2,047 to 3,825 s each on 16 vCPUs (AMD EPYC).", "r²SCAN+rVV10 elastic constants in VASP, with no result: 4,092 s on 16 vCPUs (AMD EPYC).", "r²SCAN response to a field in VASP (again, by damped steps, as the Born charges had missed their sum rule) (100 atoms): 6,148 s on 16 vCPUs (AMD EPYC)."]}